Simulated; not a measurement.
{"fragment": "CHCCHCCH", "formula": "C5H3", "face": "Mo(321)", "about": "Part of a network of reactions for the thermal atomic layer deposition of Mo on itself. The slab was cut from the crystal at rev-vdW-DF2's lattice (a = 3.149 Å), and is 8.2 Å thick, with its lowest 45% of atoms held. It has narrow (110) terraces, between close-packed steps. In rev-vdW-DF2's tests of this slab with Cl, CO and an adatom, a finer k-mesh than the energies' moved an energy of adsorption by up to 0.02 eV (0.9%), a wider cell (where the site was the same) by 0.010 eV (0.5%), and more held layers by 0.007 eV (0.4%), where the percentages are of those energies' mean size.", "method": "Plane-wave PAW DFT. rev-vdW-DF2 made the structures and vibrations, from starts that learned potentials proposed, and r²SCAN+rVV10, optB88-vdW and RPBE are single points on those structures. optB88-vdW is close kin to rev-vdW-DF2, so their agreement shows little, and RPBE has no dispersion, so it binds large fragments too weakly. A star marks what is adsorbed. Each fragment is alone in its cell on a clean face, where a film that grows is crowded and rough. Energies are electronic, with no zero-point energy unless they say so. The slab is Mo66, with its lowest 30 atoms held, in a cell of 1.11 nm² by 25 Å, with a dipole correction. Its k-mesh is 2×2 shifted for structures and 3×3 for energies, which are extrapolated from a Gaussian smearing of 0.2 eV. Each energy had a search for lower electronic states. rev-vdW-DF2's also tested for a magnet, and the other methods have spin only where it found one. Free molecules and solids were relaxed in rev-vdW-DF2 too, in cells and meshes of their own, and each method has one cutoff for them and the slab. Atoms count as bonded within 1.22 times the sum of their covalent radii plus 0.1 Å, and hollows of different stacking aren't told apart. Wavenumbers are with the slab held still, so by the reduced mass the stretch of a bond to one of its atoms is too low, by up to about half where that atom is much the lighter.", "search": "The learned potential PET-MAD relaxed 112 starts, which were made by docking it at random sites. It then tried 96 changes to the lowest. Another learned potential relaxed 144 more starts. DFT relaxed 5 of the proposed structures.", "known_errors": ["Against 9 binding energies of H, O and small molecules on Ru, Rh and Ir, derived from measurements, the mean absolute error was 0.33 eV (29% of the mean size) in rev-vdW-DF2, 0.49 (43%) in r²SCAN+rVV10, 0.33 (29%) in optB88-vdW and 0.29 (25%) in RPBE. In rev-vdW-DF2, all of them were too strong. RPBE's error is mostly that of NH₃ and two alkanes, which it binds too weakly or not at all. In rev-vdW-DF2, 7 differences between them of over 0.2 eV (0.61 on average) were 25% off, and 100% had the right sign. So rev-vdW-DF2 missed our pass mark (0.2 eV and 25%, with differences under 50% off and 85% right in sign). Trends between faces are barely tested. No measured case had a halogen, a precursor or a large ligand, or was on Mo or a compound.", "A random 75 early fragments were searched again, about three times as hard and from another seed. In rev-vdW-DF2 that found a state over 0.1 eV lower (3% of a mean formation energy) in 6 of them, by at most 0.8 eV. The larger ones among them had had about 50 to 65 starts on PET-MAD, where later ones have 112."], "first_starts_that_became_something_else_on_PET-MAD": {"CHCCHCC* + H*": 1}, "formation_energy_eV": {"reaction": "5 CH4(g) → CHCCHCCH* + 8.5 H2(g)", "rev-vdW-DF2": 3.71, "r²SCAN+rVV10": 4.23, "optB88-vdW": 3.9, "RPBE": 5.52, "range": "1.81 eV, 42% of their mean size (0.52 eV without RPBE)", "signs": "agree"}, "in_rev-vdW-DF2": {"bonded": "C to 2 Mo (×2); C to 1 Mo; C to 4 Mo; C to 3 Mo", "bonds_to_the_slab_Å": {"C1–Mo(s)": [2.15, 2.32], "C3–Mo(s)": [2.15, 2.28], "C4–Mo(s)": [2.34], "C6–Mo(s)": [2.27, 2.34, 2.39, 2.51], "C7–Mo(s)": [2.21, 2.22, 2.3]}, "own_bonds_Å": {"C1–H2": 1.1, "C1–C3": 1.4, "C3–C4": 1.42, "C4–H5": 1.1, "C4–C6": 1.46, "C6–C7": 1.47, "C7–H8": 1.11}, "bader_charge_e": -2.15, "bader_charges_e": {"C1": -0.48, "H2": 0.04, "C3": -0.47, "C4": -0.1, "H5": 0.03, "C6": -0.52, "C7": -0.69, "H8": 0.04}, "work_function_eV": {"clean": 4.45, "with_it": 4.24}, "d_band_centre_of_the_bonded_atoms_when_clean_eV": -0.19, "largest_move_of_a_slab_atom_Å": 0.1, "wavenumbers_cm-1": "198 239 272 315 359 369 421 426 500 529 562 691 715 787 901 955 1018 1053 1141 1247 1435 2907 2973 2993", "poses_and_their_eV_above_it_on_the_structures_mesh": [["C to 2 Mo (×2); C to 1 Mo; C to 4 Mo; C to 3 Mo", 0.0], ["C to 3 Mo (×3); C to 1 Mo; C to 4 Mo", 0.01], ["C to 4 Mo (×2); H to 1 Mo; C to 3 Mo (×2); C to 1 Mo", 0.11], ["C to 3 Mo (×5)", 0.33], ["C to 3 Mo (×4); C to 4 Mo", 0.41]], "structure_Å": "C1 0.00 0.00 1.43; H2 0.37 -0.47 2.35; C3 -1.33 -0.12 0.99; C4 -2.68 0.04 1.35; H5 -2.95 0.58 2.28; C6 -3.76 -0.39 0.47; C7 -5.17 -0.16 0.82; H8 -5.33 0.36 1.78; Mo(s) -0.24 -0.91 -0.69; Mo(s) 0.66 1.53 0.07; Mo(s) -2.28 1.08 -0.70; Mo(s) -3.19 -1.42 -1.47; Mo(s) -5.20 0.50 -1.38; Mo(s) -5.16 -2.22 0.01; Mo(s) -7.26 -0.28 0.04"}, "run_times": ["a search for a fragment's poses with the learned potential PET-MAD (74 atoms): 309 s on 16 vCPUs (Intel Xeon).", "relaxations with a learned potential, and not DFT (74 atoms): 9 s on one shared H100.", "rev-vdW-DF2 relaxation of a slab, 6 runs (66 to 74 atoms): 29 to 292 s each on 16 vCPUs (AMD EPYC, Intel Xeon).", "rev-vdW-DF2 single point on a slab, with a search for lower electronic states, 4 runs (66 to 74 atoms): 16 to 327 s each on 16 vCPUs (AMD EPYC).", "r²SCAN+rVV10 single point on a slab, with a search for lower electronic states, 2 runs (66 to 74 atoms): 117 to 146 s each on 16 vCPUs (AMD EPYC, Intel Xeon).", "optB88-vdW single point on a slab, with a search for lower electronic states, 2 runs (66 to 74 atoms): 36 to 100 s each on 16 vCPUs (AMD EPYC).", "RPBE single point on a slab, with a search for lower electronic states, 2 runs (66 to 74 atoms): 34 to 177 s each on 16 vCPUs (AMD EPYC, Intel Xeon).", "rev-vdW-DF2 force constants of an adsorbate by finite differences in the DFT code, 2 runs (74 atoms): 338 to 770 s each on 16 vCPUs (AMD EPYC, Intel Xeon)."]}